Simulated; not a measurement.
{"formula": "GaCr(BO3)2", "space_group": "R-3", "property": "magnetic ground state among collinear orders", "method": {"name": "r²SCAN+U (U = 1 eV on Cr)", "program": "dft", "known_error": "On oxides and halides with a U in our tests, it told rightly whether a magnet has a net moment or is an antiferromagnet in 158 of 184, missed measured ordered moments by 0.3 μB on average, and gave an order to 10 of 11 that really have none. Its competing phases and elements may have used one too. Put on one zero, their energies agreed within 0.13 meV per atom in nine of ten, but about one magnetic run in fifty ended in another state."}, "notes": ["The moments are spins alone, and a site's is that within a sphere whose radius is about 0.4 of its atom's shortest bond.", "In our tests on oxides, the gap in r²SCAN with a U missed measured ones by 0.5 eV on average, and was about as often too wide as too narrow."], "caution": "Some of these results are doubtful; see the notes after them.", "values": {"magnetic_order": "ferromagnetic", "kind_of_order_is_decided_in_this_method": true, "net_moment_μB_per_formula_unit": 3.0, "magnetisation_T": 0.41, "site_moments_μB": {"Cr": 2.48}, "list_of_orders": [{"order": "parallel spins", "energy_meV_per_magnetic_atom": 0}, {"order": "spins opposed in none of the Cr–Cr pairs at 4.58 Å and all at 5.44 Å", "energy_meV_per_magnetic_atom": 0.6}, {"order": "spins opposed in 1/3 of the Cr–Cr pairs at 4.58 Å and 1/3 at 5.44 Å", "energy_meV_per_magnetic_atom": 1.0}, {"order": "spins opposed in 2/3 of the Cr–Cr pairs at 4.58 Å and 1/3 at 5.44 Å", "energy_meV_per_magnetic_atom": 1.8}]}, "structure": {"cell": {"a": 4.579, "c": 14.253}, "sites": [["Ga", "3a", 0, 0, 0], ["Cr", "3b", 0, 0, 0.5], ["B", "6c", 0, 0, 0.2505], ["O", "18f", 0.0011, 0.3011, 0.7495]], "relaxed_in": "r²SCAN+U (U = 1 eV on Cr)", "starting_structure": "a calculated one from the Alexandria database"}, "ground_state": {"method": "r²SCAN+U", "program": "dft", "energy_above_hull_meV_per_atom": 0}, "notes_on_the_results": {"notes": ["By their coarse meshes of k-points, the list's energies can be several meV off.", "This is the lowest state found from six collinear starts. The list's distances and energies, per Cr, are from rougher runs with fewer k-points, on the structure relaxed from parallel spins. With the full k-points, and relaxed only where that promised a gain, the best other state lies 0.6 meV per Cr higher. The list leaves out further states, from +2.0 up."]}}